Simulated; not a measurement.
{"step": "SiH2OC(CF3)(CHC(CF3)(O))* → hfac* + SiH2*", "abbreviations": {"hfac": "hexafluoroacetylacetonate, C5HO2F6"}, "face": "Ir(211)", "about": "Part of a network of reactions for the thermal atomic layer deposition of Ir on itself. The slab was cut from the crystal at rev-vdW-DF2's lattice (a = 3.859 Å), and is 8.5 Å thick, with its lowest 50% of atoms held. It has (111) terraces three atoms wide, between (100) steps. In rev-vdW-DF2's tests of this slab with Cl, CO and an adatom, a finer k-mesh than the energies' moved an energy of adsorption by up to 0.008 eV (0.4%), a wider cell (where the site was the same) by 0.009 eV (0.5%), and more held layers by 0.02 eV (1.2%), where the percentages are of those energies' mean size.", "method": "Plane-wave PAW DFT in our DFT code. rev-vdW-DF2 made the structures and vibrations, from starts that learned potentials proposed, and r²SCAN+rVV10, optB88-vdW and RPBE are single points on those structures. optB88-vdW is close kin to rev-vdW-DF2, so their agreement shows little, and RPBE has no dispersion, so it binds large fragments too weakly. A star marks what is adsorbed. Each fragment is alone in its cell on a clean face, where a film that grows is crowded and rough. Energies are electronic, with no zero-point energy unless they say so. The slab is Ir120, with its lowest 60 atoms held, in a cell of 1.82 nm² by 25 Å, with a dipole correction. Its k-mesh is 2×2 shifted for structures and 2×2 shifted for energies, which are extrapolated from a Gaussian smearing of 0.2 eV. Each energy had a search for lower electronic states. rev-vdW-DF2's also tested for a magnet, and the other methods have spin only where it found one. Wavenumbers are with the slab held still, so by the reduced mass the stretch of a bond to one of its atoms is too low, by up to about half where that atom is much the lighter. Reactants and products are each at their lowest found, and apart, from runs that aren't among those timed here. Atoms count as bonded within 1.22 times the sum of their covalent radii plus 0.1 Å, and hollows of different stacking aren't told apart.", "search": "The learned potential PET-MAD began 18 scans and 40 guesses with the bonds half made, and refined the lowest, which it also tried at 24 other places. Another learned potential climbed from 32 copies of the lowest tops. DFT tried 3 of the lowest paths, and a lower one may exist. Moves between sites and conformers are taken to be faster than the step. One calculator jumped between all these structures, which is the likely cause of any warning on its trajectory's energy.", "known_errors": ["Against 15 barriers of small molecules on Ru, Rh, Ir and NiAl, derived from measurements (three are those of functionals that match molecular beams, one of them RPBE), the mean absolute error was 0.41 eV (46% of the mean size) in rev-vdW-DF2, 0.50 (55%) in r²SCAN+rVV10, 0.35 (39%) in optB88-vdW and 0.16 (18%) in RPBE. On average rev-vdW-DF2 put the 7 from the gas 0.56 eV (77%) too low, the 5 splittings on the surface 0.29 eV (31%) too low and the 3 recombinations 0.28 eV (22%) too high. In rev-vdW-DF2, 29 differences between them of over 0.2 eV (0.87 on average) were 58% off, and 86% had the right sign. So rev-vdW-DF2 missed our pass mark (0.2 eV and 25%, with differences under 50% off and 85% right in sign). RPBE met it. Trends between faces are barely tested. No measured case had a halogen, a precursor or a large ligand, or was on Mo or a silicide.", "A random 162 steps were searched again on PET-MAD alone, about three times as hard and from another seed. In rev-vdW-DF2 its top was over 0.1 eV lower (about 14% of a typical barrier) in 24, and that much higher in 11. Only 10 of the lower ones were converged saddles that lead to the products, and those were at most 0.5 eV lower.", "As a test of the program alone, VASP made r²SCAN+rVV10 single points on the same structures for 1099 steps of smaller fragments without spin. Its barriers differed from our DFT code's by a mean 0.004 eV (0.6% of their mean size), and by at most 0.03."], "outcome": "The top is a saddle that was converged on DFT's forces, with a negative curvature along its mode. DFT relaxations from its two sides gave the structures before and after it. Those could stop at 0.05 eV/Å, so either may be a shelf and no true minimum.", "top_above_the_reactants_eV": {"rev-vdW-DF2": 1.13, "r²SCAN+rVV10": 1.21, "optB88-vdW": 1.14, "RPBE": 1.06, "range": "0.15 eV, 13% of their mean size (0.08 eV without RPBE)"}, "reaction_energy_eV": {"rev-vdW-DF2": -0.06, "r²SCAN+rVV10": 0.0, "optB88-vdW": 0.01, "RPBE": -0.45, "range": "0.46 eV, 354% of their mean size (0.07 eV without RPBE)", "signs": "too near zero to tell"}, "rates": {"about": "By transition-state theory, at kT/h over the highest in free energy of the top and the two sides, with no tunnelling, diffusion or count of equivalent paths. Where two fragments meet, a constant is per site, and is to be multiplied by both coverages. The adsorbate's atoms vibrate harmonically on a rigid slab, with imaginary modes and those under 50 cm⁻¹ raised to that, which understates the entropy of what is loosely bound.", "°C": [200, 300, 400], "forward": {"rev-vdW-DF2_zero_point_change_to_the_top_eV": -0.06, "rev-vdW-DF2_prefactor_over_the_top_at_300_°C_per_s": "9.2e+12", "log10_rate_constant_per_s": {"rev-vdW-DF2": [1.6, 3.6, 5.1], "r²SCAN+rVV10": [0.7, 2.9, 4.4], "optB88-vdW": [1.4, 3.5, 4.9], "RPBE": [2.3, 4.2, 5.6], "range": [1.6, 1.3, 1.2], "range_without_RPBE": [0.9, 0.7, 0.7]}}, "backward": {"rev-vdW-DF2_zero_point_change_to_the_top_eV": -0.01, "rev-vdW-DF2_prefactor_over_the_top_at_300_°C_per_s": "2.7e+12", "log10_rate_constant_per_s": {"rev-vdW-DF2": [-0.1, 2.1, 3.6], "r²SCAN+rVV10": [-0.4, 1.9, 3.5], "optB88-vdW": [0.5, 2.6, 4.0], "RPBE": [-3.5, -0.7, 1.2], "range": [4.0, 3.3, 2.8], "range_without_RPBE": [0.9, 0.7, 0.5]}}}, "in_rev-vdW-DF2": {"apart": {"SiH2OC(CF3)(CHC(CF3)(O))*": "O to 1 Ir; C to 1 Ir (×3); Si to 1 Ir", "hfac*": "O to 1 Ir (×2); C to 1 Ir (×2)", "SiH2*": "Si to 2 Ir"}, "along_the_path": {"before": {"eV_against_the_top_on_the_structures_mesh": -0.77, "parting_O6–Si7_Å": 1.72, "bonded": "O to 1 Ir; C to 1 Ir (×3); Si to 1 Ir"}, "top": {"eV_against_the_top_on_the_structures_mesh": 0.0, "parting_O6–Si7_Å": 2.74, "bonded": "O to 1 Ir (×2); C to 1 Ir (×3); Si to 1 Ir"}, "after": {"eV_against_the_top_on_the_structures_mesh": -0.7, "parting_O6–Si7_Å": 4.09, "bonded": "O to 1 Ir (×2); C to 1 Ir (×3); Si to 2 Ir"}}, "at_the_top": {"bonds_to_the_slab_Å": {"O1–Ir(s)": [2.07], "C2–Ir(s)": [2.2], "C3–Ir(s)": [2.17], "C5–Ir(s)": [2.15], "O6–Ir(s)": [2.08], "Si7–Ir(s)": [2.23]}, "own_bonds_Å": {"O1–C2": 1.35, "C2–C3": 1.45, "C3–C5": 1.47, "C5–O6": 1.34, "Si7–H8": 1.5, "Si7–H9": 1.49, "C5–C10": 1.53, "C10–F11": 1.36, "C10–F12": 1.35, "C10–F13": 1.35, "C2–C14": 1.54, "C14–F15": 1.35, "C14–F16": 1.36, "C14–F17": 1.35}, "bader_charge_e": -0.15, "bader_charges_e": {"O1": -0.96, "C2": 0.58, "C3": -0.09, "C5": 0.58, "O6": -0.96, "Si7": 2.14, "C10": 1.75, "F11": -0.61, "F12": -0.64, "F13": -0.64, "C14": 1.74, "F15": -0.64, "F16": -0.64, "F17": -0.61}, "work_function_eV": {"clean": 5.53, "with_it": 5.54}, "d_band_centre_of_the_bonded_atoms_when_clean_eV": -2.0, "largest_move_of_a_slab_atom_Å": 0.2, "wavenumbers_cm-1": "131i 43 51 57 60 66 73 84 106 148 192 209 225 242 291 303 305 386 391 395 418 445 450 482 492 512 546 557 591 611 640 676 708 771 790 854 933 991 1017 1057 1071 1089 1115 1179 1223 1238 1276 1385 2132 2157 3059", "structure_Å": "O1 0.00 0.00 1.43; C2 0.77 1.03 1.84; C3 2.19 0.99 2.13; H4 2.59 1.79 2.75; C5 2.98 -0.25 2.04; O6 2.38 -1.44 2.14; Si7 3.31 -4.02 2.20; H8 2.22 -4.36 3.17; H9 4.58 -3.83 2.95; C10 4.40 -0.15 2.60; F11 4.34 -0.13 3.96; F12 5.02 0.98 2.21; F13 5.17 -1.20 2.25; C14 -0.04 2.04 2.67; F15 -1.22 2.36 2.08; F16 0.63 3.19 2.91; F17 -0.34 1.49 3.87; Ir(s) 0.13 -0.17 -0.63; Ir(s) 1.94 1.66 0.09; Ir(s) 2.66 -1.14 0.10; Ir(s) 3.05 -3.79 -0.01"}}, "notes": ["Whatever has over nine atoms other than H is in a wider cell than the rest. Each energy is taken against its own cell's clean slab."], "doubts": ["Some of these results are doubtful; see the notes after them."], "notes_on_the_results": {"doubts": ["SiH2OC(CF3)(CHC(CF3)(O))* has a pose 0.81 eV lower in rev-vdW-DF2 that counts as broken, though its Si–H distance is only 2.09 Å, so its energy depends on where a bond is taken to end."]}, "run_times": ["a search for a fragment's poses with the learned potential PET-MAD (137 atoms): 1,558 s on 16 vCPUs (AMD EPYC).", "a search for a step's saddles with the learned potential PET-MAD (137 atoms): 3,497 s on 16 vCPUs (AMD EPYC).", "rev-vdW-DF2 search for a saddle and its ends in our DFT code, with the learned potential PET-MAD choosing the steps, 2 runs (137 atoms): 6,012 to 16,215 s each on 16 vCPUs (AMD EPYC, Intel Xeon).", "rev-vdW-DF2 relaxation of a slab in our DFT code (120 atoms): 117 s on 16 vCPUs (AMD EPYC).", "rev-vdW-DF2 single point on a slab in our DFT code, with a search for lower electronic states, 3 runs (120 to 137 atoms): 74 to 1,002 s each on 16 vCPUs (AMD EPYC, Intel Xeon).", "r²SCAN+rVV10 single point on a slab in our DFT code, with a search for lower electronic states, 2 runs (120 to 137 atoms): 294 to 356 s each on 16 vCPUs (AMD EPYC).", "optB88-vdW single point on a slab in our DFT code, with a search for lower electronic states, 2 runs (120 to 137 atoms): 106 to 154 s each on 16 vCPUs (AMD EPYC).", "RPBE single point on a slab in our DFT code, with a search for lower electronic states, 2 runs (120 to 137 atoms): 81 to 85 s each on 16 vCPUs (AMD EPYC).", "searches for saddles and their ends with a learned potential, and not DFT (137 atoms): 25 s on one shared H100.", "rev-vdW-DF2 force constants of an adsorbate by finite differences in our DFT code, 3 runs (137 atoms): 1,399 to 2,697 s each on 16 vCPUs (AMD EPYC, Intel Xeon)."]}